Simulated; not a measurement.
{"formula": "La5ZnPb3", "space_group": "P6_3/mcm", "property": "orbital make-up of the electronic states", "method": {"name": "r²SCAN, with Löwdin's projections of the states", "program": "our DFT code", "known_error": "In our tests on 61 crystals, our DFT code and VASP agreed within 0.05 eV on a centre and 1 point on a share nine times in ten, but another choice of orbitals often changes a share by 10 to 60% of itself, and typically moves a centre by 0.1 eV, or by 0.3 for an early metal's d and 0.7 for a metal's p."}, "notes": ["Our DFT code projects the states on free atoms' orbitals, made orthogonal by Löwdin's method, and our own script averages over energy, so counts and shares are approximate.", "A shell's centre is the mean energy of the middle 80% of its filled states, over all its element's atoms, and its marks are the means around their 10% and 90% points. Its count includes its share of the bonds, so a formally empty shell has one too.", "In our tests against measurement (in arXiv:1505.05245 and arXiv:2007.11150), r²SCAN put the d states of Zn and Cd 1.6 to 3.2 eV too high.", "Energies are from the Fermi level, and states are counted down to −12 eV, or −17 for La 5d, Zn 3d, Pb 6s and Pb 6p. A shell may have gaps between its marks, so its centre is a mean and needn't be a level. Weight in a distant band can pull a mark far out, and the centre too.", "Densities of states are of both spins, and are converged to about 5%, except beside narrow peaks and in dips. Those at the Fermi level are averaged over about 0.1 eV, so beside a steep edge they take in its tail.", "The rest of the states lies in shells that aren't named, such as most elements' outer s, or in no orbital, as between the atoms. Most metals' empty p shells aren't projected on, so their neighbours' counts and shares take in part of that weight.", "The d shell of La is wide enough to take in part of the neighbours' states, so its weight in the filled states and at the Fermi level can be too high.", "The f shell of La is empty in the free atom, so its count is mixed in from other states, and its weight in the filled states and at the Fermi level depends much on the projection.", "These states are calculated without spin–orbit coupling, which would split Pb 6p.", "The remaining notes are on the crystal's structure and ground state.", "r²SCAN can give a metal moments that are too large, or that the real one lacks, and can choose the wrong order."], "values": {"filled_shells": {"La 5d": {"electrons_per_atom": 2.1, "centre_eV": -1.41, "lower_mark_eV": -5.4, "upper_mark_eV": -0.2}, "La 4f": {"electrons_per_atom": 0.1, "centre_eV": -0.99, "lower_mark_eV": -3.4, "upper_mark_eV": -0.1}, "Zn 3d": {"electrons_per_atom": 9.9, "centre_eV": -7.4, "lower_mark_eV": -7.5, "upper_mark_eV": -7.3}, "Pb 6s": {"electrons_per_atom": 1.5, "centre_eV": -8.25, "lower_mark_eV": -8.6, "upper_mark_eV": -7.5}, "Pb 6p": {"electrons_per_atom": 2.9, "centre_eV": -1.45, "lower_mark_eV": -2.5, "upper_mark_eV": -0.6}}, "states_at_the_fermi_level_per_eV_per_atom": 0.77, "mean_states_per_eV_per_atom_in_ranges_from_the_fermi_level": {"−1.5 to 0 eV": 0.93, "−0.3 to 0 eV": 0.72, "0 to 0.3 eV": 0.82, "0 to 1.5 eV": 0.95}, "shares_at_the_fermi_level_percent": {"La 5d": 75, "Pb 6p": 8, "La 4f": 7, "Pb 6s": 1, "the rest": 9}, "states_at_the_fermi_level_per_eV_per_atom_of_its_element": {"La 5d": 1.03, "La 4f": 0.096, "Zn 3d": 0.005, "Pb 6s": 0.012, "Pb 6p": 0.19}}, "structure": {"cell": {"a": 9.834, "c": 6.955}, "sites": [["La", "4d", "1/3", "2/3", 0], ["La", "6g", 0.2696, 0, 0.25], ["Zn", "2b", 0, 0, 0], ["Pb", "6g", 0.6235, 0, 0.25]], "relaxed_in": "r²SCAN", "starting_structure": "a calculated one from the Materials Project"}, "ground_state": {"method": "r²SCAN", "program": "our DFT code", "energy_above_hull_meV_per_atom": 38, "magnetic_order": "ferromagnetic"}, "notes_on_the_results": {"notes": ["Within 1.5 eV of the Fermi level the density of states, per eV and atom and averaged over about 0.1 eV, is highest (1.62) at the upper end of that range. Within 1.5 eV of the Fermi level it is lowest (0.69) at −0.25 eV."]}, "run_times": {"this_property": ["Our DFT code, r²SCAN single point with density of states (18 atoms, 80 k-points, 640-point k-mesh for the density of states, spin-polarised): 99 s on 16 vCPUs (AMD EPYC)."]}}